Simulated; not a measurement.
{"formula": "NbV2Ru", "space_group": "P4/mmm", "property": "optical response and colour of a metal", "method": {"name": "r²SCAN", "program": "dft", "known_error": "In our tests on 21 metals, its reflectance near 633 nm missed the measured one by 4 percentage points in the median, but by 19 to 28 in copper, TiN and AuAl₂, and in an earlier test by 38 in VN."}, "notes": ["The spectrum is that of independent particles, without local fields or spin–orbit coupling. The free electrons' damping isn't calculated, but taken as 0.1 eV. The transitions between bands are smeared by 0.1 eV, and their lifetimes, which would smooth peaks and dips, are left out.", "A reflectance is a flat surface's at normal incidence, and the colour is that of its mirror reflection in daylight. They and ε are means over polarisations. The film is free-standing and has that mean ε, and the sunlight is AM1.5G. The sphere is far smaller than the wavelength, and a value for a range is a mean over photon energy. The dip is the lowest clear local minimum from 390 to 750 nm, and its place is only rough.", "The lowest plasmon is taken as the first energy at which ε₁ rises through zero with an ε₂ under 2, or under 5 if that zero is sharp. The strongest peak of energy loss can lie far higher. Over 8 eV ε₁ often grazes zero, so the plasmon can be many eV wide, and another zero could have counted. Its energy hasn't been tested against measurement."], "structure": {"cell": {"a": 4.33, "c": 3.054}, "sites": [["Nb", "1a", 0, 0, 0], ["V", "2e", 0, 0.5, 0.5], ["Ru", "1c", 0.5, 0.5, 0]], "relaxed_in": "r²SCAN", "starting_structure": "a calculated one from the Alexandria database"}, "values": {"unscreened_plasma_energy_of_free_electrons_eV": 6.03, "least_unscreened_plasma_energy_over_polarisations_eV": 5.92, "polarisation_of_plasmon_and_onset": "none, as they are those of the mean ε", "lowest_plasmon_eV": 11.1, "interband_onset_eV": null, "reflectance_percent": {"450 nm": 59, "550 nm": 64, "633 nm": 68, "650 nm": 69}, "permittivity_at_633_nm": {"ε1": -12, "ε2": 34}, "dip_in_reflectance": {"wavelength_nm": 420, "reflectance_percent": 57}, "interband_ε2": {"0.5 eV": 78, "0.75 eV": 61, "1 eV": 55, "1.25 eV": 50, "1.5 eV": 53, "2 eV": 32, "3 eV": 24, "5 eV": 11}, "plasmonic_quality_−ε1/ε2_at_633_nm": 0.35, "colour_CIELAB": {"L*": 84, "a*": 1, "b*": 5, "C*": 5}, "sunlight_absorbed_by_an_opaque_piece_percent": 32, "daylight_through_a_10_nm_film_percent": 13, "width_of_hyperbolic_range_eV": 0.0, "absorption_of_a_small_sphere_in_water_um2_per_um3": {"400 to 700 nm": 9.7, "700 to 1350 nm": 2.7}, "mean_interband_ε2_from_800_to_2500_nm": 58}, "ground_state": {"method": "r²SCAN", "program": "dft", "energy_above_hull_meV_per_atom": 61, "magnetic_order": "none"}, "notes_on_the_results": {"notes": ["The free electrons' plasma energy is 6.03 eV (6.1 across c and 5.9 along c). With the transitions between bands, the lowest plasmon lies at 11.10 eV, where the mean ε₁ rises through zero and ε₂, with the free electrons' part, is 1.1.", "The mean ε₂ of the transitions between bands is already over 1 at 0.3 eV, the lowest energy that is looked at, so no onset is given. A clear window, in which it stays under 1 just above the plasmon, is looked for only where the plasmon lies under 5 eV.", "At 633 nm, depending on the polarisation, it reflects 69% across c and 66% along c, a contrast of 4 points by the unrounded values.", "The absorption of a small sphere of it in water has no strong, clear peak between 0.5 and 5 eV, but rises to 36 μm² per μm³ by 5 eV. The sphere's plasmon needs ε₁ near −3.5 and a small ε₂.", "From 1.24 eV to 1.51 eV, ε₁ is negative for one polarisation and positive for another, and that is the widest of several such stretches. But to count as hyperbolic it has to be larger in size than ε₂ in both, and no such range is 0.05 eV wide. Within that stretch it comes nearest at 1.33 eV, where ε is −6.0 + 50i across c and 6.0 + 50i along c."]}, "run_times": {"this_property": ["r²SCAN single point with independent-particle optics (4 atoms, 980 k-points, 490-point k-mesh for the optics, 67 bands, k·p interpolation between the k-points): 43 s on 4 vCPUs (Intel Xeon)."]}}